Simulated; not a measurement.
{"formula": "Zr2S3", "space_group": "P-31c", "property": "Bader charges", "method": {"name": "r²SCAN, with Bader's analysis of the density", "program": "our DFT code", "known_error": "In our tests on over 100 crystals, our DFT code's and VASP's mean charges of an element differed by 0.01 e in the median, and by about 0.3 e at most, in perchlorates, where our DFT code's match a calculation with all the electrons."}, "notes": ["Sites are numbered by element in the order of the structure's list, and are given only where an element's atoms differ by 0.05 e or more.", "A Bader charge is not an oxidation state: in a salt it's usually smaller, and in an alloy it also counts how the atoms share the space.", "Our own script averages the atoms' charges, and gives any maximum of the density on a bond between two like atoms of a non-metal or metalloid to those atoms.", "Electrons between the atoms, as in an electride, count as an atom's unless the density has a maximum there."], "structure": {"cell": {"a": 6.267, "c": 12.401}, "sites": [["Zr", "2b", 0, 0, 0], ["Zr", "2c", "1/3", "2/3", 0.25], ["Zr", "4f", "1/3", "2/3", 0.5031], ["S", "12i", 0.0026, 0.3316, 0.1257]], "relaxed_in": "r²SCAN", "starting_structure": "a calculated one from the Open Quantum Materials Database"}, "values": {"mean_charges_e": {"Zr": 1.91, "S": -1.27}, "charges_of_unlike_sites_e": {"Zr1": 1.95, "Zr2": 1.92, "Zr3": 1.88}, "mean_basin_volumes_Å3": {"Zr": 13.3, "S": 26.3}}, "ground_state": {"method": "r²SCAN", "program": "our DFT code", "energy_above_hull_meV_per_atom": 46, "magnetic_order": "none"}, "notes_on_the_results": {"notes": ["The remaining notes are on the crystal's structure and ground state.", "The crystal lies 46 meV per atom above another structure of this formula, one built by analogy with a form of Zr₂Se₃, in space group C2/m."]}, "run_times": {"this_property": ["Our DFT code, r²SCAN single point with Bader charges (20 atoms, 256 k-points): 14 s on 16 vCPUs (AMD EPYC)."]}}